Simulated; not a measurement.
{"material": "amorphous Ho₂O₃ on 4H-SiC", "family": "amorphous insulators on GaN and silicon carbide", "design": {"channel": "4H-SiC", "host": "Ho", "guest": null, "share": 0.5, "nitrogen": 0}, "what": "one periodic stack of amorphous Ho₂O₃ and 4H-SiC(0001), with two interfaces", "formula": "Ho36C120H24O66Si120", "method": "Quenched from the melt with the learned potential PET-MAD, and partly relaxed in r²SCAN (our DFT code) with the channel's inner planes held. The barriers use this stack's line-up, HSE06 edges for the channel, and dielectric-dependent PBE0 edges for the vibrating glass. The channel is two mirrored halves, whose backs are capped with hydrogen and face each other across a gap.", "check_against_measurements": {"summary": "Barriers for holes were compared with 18 photoemission values from three groups, mostly of simple oxides on GaN. A change of insulator within one group's values was 0.63 eV off, against 1.03 eV for predicting no change, but among the metal oxides alone it was hardly better than predicting no change. Barriers for electrons failed the same check (1.6 eV off, no better than no change), and oxynitrides, the interface's own dipole and the other properties are unchecked.", "properties": {"barrier for holes": {"bar": "missed, with an error in a change of 0.63 eV, where 0.5 was allowed and predicting no change gives 1.03", "least_change_taken_as_resolved": "0.65 eV"}}, "failed": {"barrier for electrons": "an error in a change of 1.63 eV, against a bar of 0.50 and 1.60 for predicting no change"}}, "known_limit": "Against 12 measured cases on GaN and SiC, ten of this method's conduction edges were within about 0.8 eV, as often high as low. MgO's was about 3 eV too low, and that of an oxide of Al and Ti 1.5 eV too high. So a change in the barrier for electrons between insulators was no better than predicting none. Where our DFT code holds a lanthanide's 4f shell in the core, it uses pslibrary's PAW files with an added f projector. That projector was set by agreement with VASP, so a repeat in VASP isn't wholly independent.", "caveats": ["The learned potential treated Ho as Y. DFT has Ho with its 4f shell in the core, so the edges leave out any 4f levels.", "By our own rule, a cell is partly crystallised if its cations' strongest Bragg peak is over half a perfect crystal's. Glassy ones have 0.15 to 0.4 of it, and some lie between.", "The hybrid's gaps of these glasses can miss those of real films by about 2 eV either way. Silica's is 9.9 eV against a measured 8.9 (Afanas'ev and Stesmans, 2000), and MgO's barriers on GaN are 2.3 eV for holes and 0.1 for electrons, against a measured 1.2 and 2.8 (Supardan and colleagues, 2019)."], "caution": "Some of these results are doubtful; see the notes after them.", "quench_ps": 13.8, "partly_crystallised": false, "strongest_bragg_peak_of_the_cations": 0.293, "barriers_ev": {"electrons": -0.527, "holes": 2.634}, "r2scan_gap_at_one_k_point_ev": 1.986, "largest_force_left_ev_angstrom": 0.12, "structure_from_learned_potential": {"lattice_angstrom": [[9.228, 5.328, 0.0], [-9.228, 5.328, 0.0], [0.0, 0.0, 46.949]], "sites_fractional": [["Si", 0.9902, 0.4915, 0.5823], ["Si", 0.1648, 0.8299, 0.5821], ["Si", 0.0052, 0.0015, 0.583], ["Si", 0.1614, 0.3347, 0.5836], ["Si", 0.3358, 0.6691, 0.5849], ["Si", 0.3307, 0.1701, 0.5851], ["Si", 0.493, 0.4979, 0.585], ["Si", 0.6696, 0.8357, 0.5857], ["Si", 0.4981, 0.004, 0.5854], ["Si", 0.6657, 0.3359, 0.5836], ["Si", 0.8359, 0.6677, 0.5848], ["Si", 0.8326, 0.1655, 0.5835], ["C", 0.1649, 0.6617, 0.5708], ["C", 0.3315, 0.0019, 0.5711], ["C", 0.1672, 0.1702, 0.5701], ["C", 0.3313, 0.5017, 0.5708], ["C", 0.5019, 0.8366, 0.5718], ["C", 0.4975, 0.3342, 0.571], ["C", 0.6648, 0.666, 0.5723], ["C", 0.8346, 0.9989, 0.5709], ["C", 0.6655, 0.1675, 0.5709], ["C", 0.8306, 0.5011, 0.5695], ["C", 0.9998, 0.8327, 0.5698], ["C", 0.9959, 0.3302, 0.5692], ["Si", 0.1666, 0.6654, 0.5302], ["Si", 0.3334, 0.0009, 0.5305], ["Si", 0.167, 0.1674, 0.5301], ["Si", 0.3332, 0.5005, 0.5304], ["Si", 0.5005, 0.834, 0.5309], ["Si", 0.4993, 0.3335, 0.5305], ["Si", 0.6661, 0.6665, 0.531], ["Si", 0.8333, 0.9995, 0.5304], ["Si", 0.6663, 0.1666, 0.5305], ["Si", 0.8326, 0.5003, 0.5298], ["Si", 0.9996, 0.833, 0.5299], ["Si", 0.9992, 0.3325, 0.5296], ["C", 0.1667, 0.5, 0.5168], ["C", 0.3333, 0.8333, 0.5168], ["C", 0.1667, 1.0, 0.5168], ["C", 0.3333, 0.3333, 0.5168], ["C", 0.5, 0.6667, 0.5168], ["C", 0.5, 0.1667, 0.5168], ["C", 0.6667, 0.5, 0.5168], ["C", 0.8333, 0.8333, 0.5168], ["C", 0.6667, 1.0, 0.5168], ["C", 0.8333, 0.3333, 0.5168], ["C", 0.0, 0.6667, 0.5168], ["C", 0.0, 0.1667, 0.5168], ["Si", 0.1667, 0.5, 0.4764], ["Si", 0.3333, 0.8333, 0.4764], ["Si", 0.1667, 1.0, 0.4764], ["Si", 0.3333, 0.3333, 0.4764], ["Si", 0.5, 0.6667, 0.4764], ["Si", 0.5, 0.1667, 0.4764], ["Si", 0.6667, 0.5, 0.4764], ["Si", 0.8333, 0.8333, 0.4764], ["Si", 0.6667, 1.0, 0.4764], ["Si", 0.8333, 0.3333, 0.4764], ["Si", 0.0, 0.6667, 0.4764], ["Si", 0.0, 0.1667, 0.4764], ["C", 0.1667, 0.6667, 0.463], ["C", 0.3333, 0.0, 0.463], ["C", 0.1667, 0.1667, 0.463], ["C", 0.3333, 0.5, 0.463], ["C", 0.5, 0.8333, 0.463], ["C", 0.5, 0.3333, 0.463], ["C", 0.6667, 0.6667, 0.463], ["C", 0.8333, 0.0, 0.463], ["C", 0.6667, 0.1667, 0.463], ["C", 0.8333, 0.5, 0.463], ["C", 0.0, 0.8333, 0.463], ["C", 0.0, 0.3333, 0.463], ["Si", 0.1667, 0.6667, 0.4228], ["Si", 0.3333, 0.0, 0.4228], ["Si", 0.1667, 0.1667, 0.4228], ["Si", 0.3333, 0.5, 0.4228], ["Si", 0.5, 0.8333, 0.4228], ["Si", 0.5, 0.3333, 0.4228], ["Si", 0.6667, 0.6667, 0.4228], ["Si", 0.8333, 0.0, 0.4228], ["Si", 0.6667, 0.1667, 0.4228], ["Si", 0.8333, 0.5, 0.4228], ["Si", 0.0, 0.8333, 0.4228], ["Si", 0.0, 0.3333, 0.4228], ["C", 1.0, 0.5, 0.4095], ["C", 0.1667, 0.8333, 0.4095], ["C", 0.0, 0.0, 0.4095], ["C", 0.1667, 0.3333, 0.4095], ["C", 0.3333, 0.6667, 0.4095], ["C", 0.3333, 0.1667, 0.4095], ["C", 0.5, 0.5, 0.4095], ["C", 0.6667, 0.8333, 0.4095], ["C", 0.5, 1.0, 0.4095], ["C", 0.6667, 0.3333, 0.4095], ["C", 0.8333, 0.6667, 0.4095], ["C", 0.8333, 0.1667, 0.4095], ["Si", 1.0, 0.5, 0.3692], ["Si", 0.1667, 0.8333, 0.3692], ["Si", 0.0, 0.0, 0.3692], ["Si", 0.1667, 0.3333, 0.3692], ["Si", 0.3333, 0.6667, 0.3692], ["Si", 0.3333, 0.1667, 0.3692], ["Si", 0.5, 0.5, 0.3692], ["Si", 0.6667, 0.8333, 0.3692], ["Si", 0.5, 1.0, 0.3692], ["Si", 0.6667, 0.3333, 0.3692], ["Si", 0.8333, 0.6667, 0.3692], ["Si", 0.8333, 0.1667, 0.3692], ["C", 0.1667, 0.6667, 0.3558], ["C", 0.3333, 0.0, 0.3558], ["C", 0.1667, 0.1667, 0.3558], ["C", 0.3333, 0.5, 0.3558], ["C", 0.5, 0.8333, 0.3558], ["C", 0.5, 0.3333, 0.3558], ["C", 0.6667, 0.6667, 0.3558], ["C", 0.8333, 0.0, 0.3558], ["C", 0.6667, 0.1667, 0.3558], ["C", 0.8333, 0.5, 0.3558], ["C", 0.0, 0.8333, 0.3558], ["C", 0.0, 0.3333, 0.3558], ["H", 0.1667, 0.6667, 0.333], ["H", 0.3333, 0.0, 0.333], ["H", 0.1667, 0.1667, 0.333], ["H", 0.3333, 0.5, 0.333], ["H", 0.5, 0.8333, 0.333], ["H", 0.5, 0.3333, 0.333], ["H", 0.6667, 0.6667, 0.333], ["H", 0.8333, 0.0, 0.333], ["H", 0.6667, 0.1667, 0.333], ["H", 0.8333, 0.5, 0.333], ["H", 0.0, 0.8333, 0.333], ["H", 0.0, 0.3333, 0.333], ["Si", 0.9997, 0.5045, 0.0002], ["Si", 0.1717, 0.8388, 0.9994], ["Si", 0.9975, 0.9974, 0.9987], ["Si", 0.1732, 0.3441, 0.001], ["Si", 0.3374, 0.6691, 0.0002], ["Si", 0.3316, 0.1722, 0.9983], ["Si", 0.5085, 0.5053, 0.9994], ["Si", 0.6684, 0.839, 0.0007], ["Si", 0.5007, 0.0026, 0.0004], ["Si", 0.6656, 0.3313, 0.9986], ["Si", 0.8334, 0.6681, 0.0003], ["Si", 0.8406, 0.1717, 0.9997], ["C", 0.1694, 0.6701, 0.013], ["C", 0.3349, 0.0059, 0.013], ["C", 0.164, 0.1688, 0.0122], ["C", 0.3409, 0.5054, 0.0139], ["C", 0.5005, 0.8362, 0.0137], ["C", 0.5008, 0.3347, 0.0125], ["C", 0.6701, 0.6722, 0.0137], ["C", 0.8365, 0.0035, 0.0136], ["C", 0.6703, 0.168, 0.0128], ["C", 0.8314, 0.5001, 0.0133], ["C", 0.0025, 0.8348, 0.0127], ["C", 0.0034, 0.3395, 0.0135], ["Si", 0.1671, 0.6674, 0.0534], ["Si", 0.3335, 0.0013, 0.0533], ["Si", 0.166, 0.1666, 0.053], ["Si", 0.335, 0.501, 0.0538], ["Si", 0.4999, 0.8337, 0.0537], ["Si", 0.5, 0.3333, 0.053], ["Si", 0.6671, 0.6674, 0.0537], ["Si", 0.8342, 0.0007, 0.0536], ["Si", 0.6674, 0.167, 0.0533], ["Si", 0.8326, 0.4997, 0.0534], ["Si", 0.0005, 0.8338, 0.0533], ["Si", 0.0003, 0.3343, 0.0536], ["C", 0.1667, 0.5, 0.0669], ["C", 0.3333, 0.8333, 0.0669], ["C", 0.1667, 1.0, 0.0669], ["C", 0.3333, 0.3333, 0.0669], ["C", 0.5, 0.6667, 0.0669], ["C", 0.5, 0.1667, 0.0669], ["C", 0.6667, 0.5, 0.0669], ["C", 0.8333, 0.8333, 0.0669], ["C", 0.6667, 1.0, 0.0669], ["C", 0.8333, 0.3333, 0.0669], ["C", 0.0, 0.6667, 0.0669], ["C", 0.0, 0.1667, 0.0669], ["Si", 0.1667, 0.5, 0.1073], ["Si", 0.3333, 0.8333, 0.1073], ["Si", 0.1667, 1.0, 0.1073], ["Si", 0.3333, 0.3333, 0.1073], ["Si", 0.5, 0.6667, 0.1073], ["Si", 0.5, 0.1667, 0.1073], ["Si", 0.6667, 0.5, 0.1073], ["Si", 0.8333, 0.8333, 0.1073], ["Si", 0.6667, 1.0, 0.1073], ["Si", 0.8333, 0.3333, 0.1073], ["Si", 0.0, 0.6667, 0.1073], ["Si", 0.0, 0.1667, 0.1073], ["C", 0.1667, 0.6667, 0.1207], ["C", 0.3333, 0.0, 0.1207], ["C", 0.1667, 0.1667, 0.1207], ["C", 0.3333, 0.5, 0.1207], ["C", 0.5, 0.8333, 0.1207], ["C", 0.5, 0.3333, 0.1207], ["C", 0.6667, 0.6667, 0.1207], ["C", 0.8333, 0.0, 0.1207], ["C", 0.6667, 0.1667, 0.1207], ["C", 0.8333, 0.5, 0.1207], ["C", 0.0, 0.8333, 0.1207], ["C", 0.0, 0.3333, 0.1207], ["Si", 0.1667, 0.6667, 0.1609], ["Si", 0.3333, 0.0, 0.1609], ["Si", 0.1667, 0.1667, 0.1609], ["Si", 0.3333, 0.5, 0.1609], ["Si", 0.5, 0.8333, 0.1609], ["Si", 0.5, 0.3333, 0.1609], ["Si", 0.6667, 0.6667, 0.1609], ["Si", 0.8333, 0.0, 0.1609], ["Si", 0.6667, 0.1667, 0.1609], ["Si", 0.8333, 0.5, 0.1609], ["Si", 0.0, 0.8333, 0.1609], ["Si", 0.0, 0.3333, 0.1609], ["C", 1.0, 0.5, 0.1742], ["C", 0.1667, 0.8333, 0.1742], ["C", 0.0, 0.0, 0.1742], ["C", 0.1667, 0.3333, 0.1742], ["C", 0.3333, 0.6667, 0.1742], ["C", 0.3333, 0.1667, 0.1742], ["C", 0.5, 0.5, 0.1742], ["C", 0.6667, 0.8333, 0.1742], ["C", 0.5, 1.0, 0.1742], ["C", 0.6667, 0.3333, 0.1742], ["C", 0.8333, 0.6667, 0.1742], ["C", 0.8333, 0.1667, 0.1742], ["Si", 1.0, 0.5, 0.2145], ["Si", 0.1667, 0.8333, 0.2145], ["Si", 0.0, 0.0, 0.2145], ["Si", 0.1667, 0.3333, 0.2145], ["Si", 0.3333, 0.6667, 0.2145], ["Si", 0.3333, 0.1667, 0.2145], ["Si", 0.5, 0.5, 0.2145], ["Si", 0.6667, 0.8333, 0.2145], ["Si", 0.5, 1.0, 0.2145], ["Si", 0.6667, 0.3333, 0.2145], ["Si", 0.8333, 0.6667, 0.2145], ["Si", 0.8333, 0.1667, 0.2145], ["C", 0.1667, 0.6667, 0.228], ["C", 0.3333, 0.0, 0.228], ["C", 0.1667, 0.1667, 0.228], ["C", 0.3333, 0.5, 0.228], ["C", 0.5, 0.8333, 0.228], ["C", 0.5, 0.3333, 0.228], ["C", 0.6667, 0.6667, 0.228], ["C", 0.8333, 0.0, 0.228], ["C", 0.6667, 0.1667, 0.228], ["C", 0.8333, 0.5, 0.228], ["C", 0.0, 0.8333, 0.228], ["C", 0.0, 0.3333, 0.228], ["H", 0.1667, 0.6667, 0.2507], ["H", 0.3333, 0.0, 0.2507], ["H", 0.1667, 0.1667, 0.2507], ["H", 0.3333, 0.5, 0.2507], ["H", 0.5, 0.8333, 0.2507], ["H", 0.5, 0.3333, 0.2507], ["H", 0.6667, 0.6667, 0.2507], ["H", 0.8333, 0.0, 0.2507], ["H", 0.6667, 0.1667, 0.2507], ["H", 0.8333, 0.5, 0.2507], ["H", 0.0, 0.8333, 0.2507], ["H", 0.0, 0.3333, 0.2507], ["Ho", 0.4439, 0.8474, 0.8841], ["O", 0.9714, 0.4909, 0.6747], ["O", 0.0013, 0.3882, 0.7924], ["Ho", 0.2087, 0.4666, 0.8125], ["Ho", 0.2791, 0.3322, 0.6508], ["Ho", 0.1384, 0.6312, 0.6415], ["Ho", 0.2359, 0.8144, 0.8161], ["O", 0.1603, 0.8158, 0.6169], ["O", 0.4985, 0.0019, 0.9654], ["O", 0.4561, 0.9141, 0.8387], ["O", 0.2128, 0.3356, 0.91], ["O", 0.7039, 0.6872, 0.7892], ["O", 0.0055, 0.7, 0.7906], ["O", 0.8606, 0.6848, 0.9091], ["O", 0.8953, 0.0085, 0.7367], ["O", 0.6666, 0.3249, 0.9639], ["Ho", 0.5217, 0.8679, 0.648], ["Ho", 0.0246, 0.7138, 0.8788], ["O", 0.9954, 0.5148, 0.9653], ["O", 0.3377, 0.6637, 0.965], ["O", 0.2943, 0.1618, 0.6826], ["Ho", 0.1755, 0.6707, 0.9375], ["O", 0.828, 0.6656, 0.9654], ["Ho", 0.9096, 0.1576, 0.7719], ["O", 0.9966, 0.5163, 0.906], ["Ho", 0.8745, 0.4493, 0.8255], ["Ho", 0.6621, 0.5248, 0.6447], ["O", 0.1769, 0.8001, 0.6743], ["Ho", 0.7919, 0.296, 0.6493], ["O", 0.6699, 0.3461, 0.6183], ["Ho", 0.6518, 0.9874, 0.7193], ["O", 0.0933, 0.8825, 0.7263], ["O", 0.1461, 0.6109, 0.7294], ["O", 0.8837, 0.1036, 0.906], ["Ho", 0.4978, 0.2526, 0.7071], ["O", 0.8472, 0.6135, 0.7358], ["Ho", 0.9272, 0.6949, 0.6936], ["O", 0.3214, 0.1755, 0.6201], ["O", 0.343, 0.0523, 0.8042], ["Ho", 0.2842, 0.8349, 0.715], ["O", 0.1215, 0.5829, 0.8451], ["O", 0.6717, 0.8525, 0.9662], ["Ho", 0.872, 0.7895, 0.8245], ["O", 0.6176, 0.8301, 0.9094], ["Ho", 0.5809, 0.811, 0.7924], ["Ho", 0.8538, 0.0985, 0.8587], ["Ho", 0.8813, 0.0252, 0.648], ["O", 0.9687, 0.4709, 0.6169], ["O", 0.022, 0.0024, 0.6177], ["Ho", 0.8195, 0.4953, 0.9373], ["O", 0.8419, 0.667, 0.6195], ["O", 0.3187, 0.1722, 0.9635], ["O", 0.4932, 0.008, 0.6203], ["O", 0.3091, 0.4829, 0.6862], ["Ho", 0.356, 0.0311, 0.9362], ["O", 0.3373, 0.3584, 0.8019], ["O", 0.3025, 0.6231, 0.9033], ["O", 0.0038, 0.0119, 0.7927], ["O", 0.835, 0.1628, 0.6184], ["Ho", 0.1964, 0.124, 0.8187], ["O", 0.6826, 0.3581, 0.7956], ["Ho", 0.1228, 0.4359, 0.8825], ["O", 0.3425, 0.6871, 0.7977], ["Ho", 0.0817, 0.4122, 0.7019], ["Ho", 0.7944, 0.8076, 0.9342], ["O", 0.4864, 0.0533, 0.7232], ["O", 0.1858, 0.846, 0.9644], ["Ho", 0.5756, 0.1226, 0.8126], ["Ho", 0.0816, 0.0694, 0.7071], ["O", 0.7543, 0.9035, 0.8341], ["O", 0.6539, 0.3568, 0.6751], ["O", 0.3425, 0.6799, 0.6205], ["Ho", 0.1845, 0.9802, 0.6464], ["Ho", 0.6754, 0.0277, 0.9354], ["O", 0.4757, 0.4871, 0.6205], ["O", 0.68, 0.0452, 0.7815], ["O", 0.9834, 0.9162, 0.6739], ["O", 0.0992, 0.8972, 0.8434], ["O", 0.4653, 0.805, 0.6938], ["Ho", 0.0503, 0.1855, 0.9394], ["O", 0.8589, 0.1758, 0.9648], ["O", 0.8456, 0.6061, 0.8482], ["O", 0.0481, 0.2132, 0.6763], ["Ho", 0.9626, 0.5174, 0.7572], ["O", 0.1534, 0.3408, 0.618], ["O", 0.5789, 0.7845, 0.745], ["Ho", 0.555, 0.4518, 0.7801], ["O", 0.9221, 0.2997, 0.7362], ["O", 0.4932, 0.4176, 0.7355], ["Ho", 0.9198, 0.8189, 0.759], ["O", 0.7135, 0.0532, 0.6726], ["O", 0.1866, 0.3666, 0.9664], ["Ho", 0.3715, 0.5134, 0.9362], ["O", 0.5284, 0.0505, 0.9074], ["O", 0.2345, 0.8443, 0.9048], ["O", 0.7653, 0.2286, 0.8429], ["O", 0.0858, 0.2673, 0.8454], ["O", 0.5235, 0.5147, 0.9649], ["Ho", 0.5116, 0.6181, 0.711], ["O", 0.6947, 0.654, 0.6838], ["O", 0.6796, 0.847, 0.6214], ["O", 0.984, 0.9837, 0.9631]]}, "structure_after_r2scan": {"lattice_angstrom": [[9.228, 5.328, 0.0], [-9.228, 5.328, 0.0], [0.0, 0.0, 46.949]], "sites_fractional": [["Si", 0.9886, 0.4891, 0.5823], ["Si", 0.1633, 0.8265, 0.5823], ["Si", 0.0044, 0.9993, 0.5832], ["Si", 0.1613, 0.3336, 0.5838], ["Si", 0.3352, 0.6666, 0.5845], ["Si", 0.3293, 0.1658, 0.5852], ["Si", 0.492, 0.4945, 0.585], ["Si", 0.6682, 0.8328, 0.5854], ["Si", 0.4976, 0.0013, 0.5855], ["Si", 0.6649, 0.3331, 0.5835], ["Si", 0.8337, 0.6648, 0.5848], ["Si", 0.8325, 0.1631, 0.5837], ["C", 0.1638, 0.6593, 0.5708], ["C", 0.3305, 0.9985, 0.5713], ["C", 0.1664, 0.1684, 0.5704], ["C", 0.3312, 0.4996, 0.5708], ["C", 0.5011, 0.8345, 0.5718], ["C", 0.4965, 0.3309, 0.5712], ["C", 0.6633, 0.6634, 0.5724], ["C", 0.834, 0.9968, 0.571], ["C", 0.6652, 0.1653, 0.5711], ["C", 0.8294, 0.4991, 0.5695], ["C", 0.9987, 0.8304, 0.5701], ["C", 0.9955, 0.3285, 0.5694], ["Si", 0.1662, 0.6648, 0.5302], ["Si", 0.3331, 0.0003, 0.5306], ["Si", 0.1669, 0.1672, 0.5303], ["Si", 0.3332, 0.5001, 0.5304], ["Si", 0.5005, 0.8336, 0.5308], ["Si", 0.499, 0.3328, 0.5305], ["Si", 0.6658, 0.6659, 0.531], ["Si", 0.8333, 0.9993, 0.5304], ["Si", 0.6663, 0.1663, 0.5305], ["Si", 0.8325, 0.5, 0.5298], ["Si", 0.9994, 0.8325, 0.53], ["Si", 0.9991, 0.3321, 0.5297], ["C", 0.1667, 0.5, 0.5168], ["C", 0.3333, 0.8333, 0.5168], ["C", 0.1667, 1.0, 0.5168], ["C", 0.3333, 0.3333, 0.5168], ["C", 0.5, 0.6667, 0.5168], ["C", 0.5, 0.1667, 0.5168], ["C", 0.6667, 0.5, 0.5168], ["C", 0.8333, 0.8333, 0.5168], ["C", 0.6667, 1.0, 0.5168], ["C", 0.8333, 0.3333, 0.5168], ["C", 0.0, 0.6667, 0.5168], ["C", 0.0, 0.1667, 0.5168], ["Si", 0.1667, 0.5, 0.4764], ["Si", 0.3333, 0.8333, 0.4764], ["Si", 0.1667, 1.0, 0.4764], ["Si", 0.3333, 0.3333, 0.4764], ["Si", 0.5, 0.6667, 0.4764], ["Si", 0.5, 0.1667, 0.4764], ["Si", 0.6667, 0.5, 0.4764], ["Si", 0.8333, 0.8333, 0.4764], ["Si", 0.6667, 1.0, 0.4764], ["Si", 0.8333, 0.3333, 0.4764], ["Si", 0.0, 0.6667, 0.4764], ["Si", 0.0, 0.1667, 0.4764], ["C", 0.1667, 0.6667, 0.463], ["C", 0.3333, 0.0, 0.463], ["C", 0.1667, 0.1667, 0.463], ["C", 0.3333, 0.5, 0.463], ["C", 0.5, 0.8333, 0.463], ["C", 0.5, 0.3333, 0.463], ["C", 0.6667, 0.6667, 0.463], ["C", 0.8333, 0.0, 0.463], ["C", 0.6667, 0.1667, 0.463], ["C", 0.8333, 0.5, 0.463], ["C", 0.0, 0.8333, 0.463], ["C", 0.0, 0.3333, 0.463], ["Si", 0.1667, 0.6667, 0.4228], ["Si", 0.3333, 0.0, 0.4228], ["Si", 0.1667, 0.1667, 0.4228], ["Si", 0.3333, 0.5, 0.4228], ["Si", 0.5, 0.8333, 0.4228], ["Si", 0.5, 0.3333, 0.4228], ["Si", 0.6667, 0.6667, 0.4228], ["Si", 0.8333, 0.0, 0.4228], ["Si", 0.6667, 0.1667, 0.4228], ["Si", 0.8333, 0.5, 0.4228], ["Si", 0.0, 0.8333, 0.4228], ["Si", 0.0, 0.3333, 0.4228], ["C", 1.0, 0.5, 0.4095], ["C", 0.1667, 0.8333, 0.4095], ["C", 0.0, 0.0, 0.4095], ["C", 0.1667, 0.3333, 0.4095], ["C", 0.3333, 0.6667, 0.4095], ["C", 0.3333, 0.1667, 0.4095], ["C", 0.5, 0.5, 0.4095], ["C", 0.6667, 0.8333, 0.4095], ["C", 0.5, 1.0, 0.4095], ["C", 0.6667, 0.3333, 0.4095], ["C", 0.8333, 0.6667, 0.4095], ["C", 0.8333, 0.1667, 0.4095], ["Si", 1.0, 0.5, 0.3692], ["Si", 0.1667, 0.8333, 0.3692], ["Si", 0.0, 0.0, 0.3692], ["Si", 0.1667, 0.3333, 0.3692], ["Si", 0.3333, 0.6667, 0.3692], ["Si", 0.3333, 0.1667, 0.3692], ["Si", 0.5, 0.5, 0.3692], ["Si", 0.6667, 0.8333, 0.3692], ["Si", 0.5, 1.0, 0.3692], ["Si", 0.6667, 0.3333, 0.3692], ["Si", 0.8333, 0.6667, 0.3692], ["Si", 0.8333, 0.1667, 0.3692], ["C", 0.1667, 0.6667, 0.3558], ["C", 0.3333, 0.0, 0.3558], ["C", 0.1667, 0.1667, 0.3558], ["C", 0.3333, 0.5, 0.3558], ["C", 0.5, 0.8333, 0.3558], ["C", 0.5, 0.3333, 0.3558], ["C", 0.6667, 0.6667, 0.3558], ["C", 0.8333, 0.0, 0.3558], ["C", 0.6667, 0.1667, 0.3558], ["C", 0.8333, 0.5, 0.3558], ["C", 0.0, 0.8333, 0.3558], ["C", 0.0, 0.3333, 0.3558], ["H", 0.1667, 0.6667, 0.333], ["H", 0.3333, 0.0, 0.333], ["H", 0.1667, 0.1667, 0.333], ["H", 0.3333, 0.5, 0.333], ["H", 0.5, 0.8333, 0.333], ["H", 0.5, 0.3333, 0.333], ["H", 0.6667, 0.6667, 0.333], ["H", 0.8333, 0.0, 0.333], ["H", 0.6667, 0.1667, 0.333], ["H", 0.8333, 0.5, 0.333], ["H", 0.0, 0.8333, 0.333], ["H", 0.0, 0.3333, 0.333], ["Si", 0.0, 0.5033, 0.0004], ["Si", 0.1717, 0.8361, 0.9992], ["Si", 0.9964, 0.9951, 0.9987], ["Si", 0.1711, 0.3412, 0.0014], ["Si", 0.3362, 0.6666, 0.0], ["Si", 0.3316, 0.1707, 0.9981], ["Si", 0.5094, 0.5046, 0.9989], ["Si", 0.6663, 0.8385, 0.9994], ["Si", 0.5005, 0.0012, 1.0], ["Si", 0.6659, 0.3294, 0.9984], ["Si", 0.8339, 0.6661, 0.0007], ["Si", 0.8399, 0.1702, 0.0], ["C", 0.1692, 0.6685, 0.013], ["C", 0.3349, 0.0044, 0.0127], ["C", 0.1634, 0.1667, 0.012], ["C", 0.3403, 0.503, 0.0136], ["C", 0.4997, 0.8346, 0.0132], ["C", 0.5012, 0.3338, 0.0121], ["C", 0.6702, 0.6724, 0.0131], ["C", 0.835, 0.001, 0.0131], ["C", 0.6697, 0.1664, 0.0127], ["C", 0.8314, 0.4985, 0.0133], ["C", 0.003, 0.8336, 0.0125], ["C", 0.0027, 0.3381, 0.0136], ["Si", 0.1672, 0.6671, 0.0534], ["Si", 0.3336, 0.001, 0.0531], ["Si", 0.1657, 0.1661, 0.0531], ["Si", 0.335, 0.5007, 0.0536], ["Si", 0.4999, 0.8334, 0.0535], ["Si", 0.5001, 0.3332, 0.0528], ["Si", 0.6669, 0.6677, 0.0534], ["Si", 0.8336, 0.9999, 0.0534], ["Si", 0.6671, 0.1666, 0.0532], ["Si", 0.8324, 0.4992, 0.0535], ["Si", 0.0007, 0.8336, 0.0533], ["Si", 0.0001, 0.3342, 0.0537], ["C", 0.1667, 0.5, 0.0669], ["C", 0.3333, 0.8333, 0.0669], ["C", 0.1667, 1.0, 0.0669], ["C", 0.3333, 0.3333, 0.0669], ["C", 0.5, 0.6667, 0.0669], ["C", 0.5, 0.1667, 0.0669], ["C", 0.6667, 0.5, 0.0669], ["C", 0.8333, 0.8333, 0.0669], ["C", 0.6667, 1.0, 0.0669], ["C", 0.8333, 0.3333, 0.0669], ["C", 0.0, 0.6667, 0.0669], ["C", 0.0, 0.1667, 0.0669], ["Si", 0.1667, 0.5, 0.1073], ["Si", 0.3333, 0.8333, 0.1073], ["Si", 0.1667, 1.0, 0.1073], ["Si", 0.3333, 0.3333, 0.1073], ["Si", 0.5, 0.6667, 0.1073], ["Si", 0.5, 0.1667, 0.1073], ["Si", 0.6667, 0.5, 0.1073], ["Si", 0.8333, 0.8333, 0.1073], ["Si", 0.6667, 1.0, 0.1073], ["Si", 0.8333, 0.3333, 0.1073], ["Si", 0.0, 0.6667, 0.1073], ["Si", 0.0, 0.1667, 0.1073], ["C", 0.1667, 0.6667, 0.1207], ["C", 0.3333, 0.0, 0.1207], ["C", 0.1667, 0.1667, 0.1207], ["C", 0.3333, 0.5, 0.1207], ["C", 0.5, 0.8333, 0.1207], ["C", 0.5, 0.3333, 0.1207], ["C", 0.6667, 0.6667, 0.1207], ["C", 0.8333, 0.0, 0.1207], ["C", 0.6667, 0.1667, 0.1207], ["C", 0.8333, 0.5, 0.1207], ["C", 0.0, 0.8333, 0.1207], ["C", 0.0, 0.3333, 0.1207], ["Si", 0.1667, 0.6667, 0.1609], ["Si", 0.3333, 0.0, 0.1609], ["Si", 0.1667, 0.1667, 0.1609], ["Si", 0.3333, 0.5, 0.1609], ["Si", 0.5, 0.8333, 0.1609], ["Si", 0.5, 0.3333, 0.1609], ["Si", 0.6667, 0.6667, 0.1609], ["Si", 0.8333, 0.0, 0.1609], ["Si", 0.6667, 0.1667, 0.1609], ["Si", 0.8333, 0.5, 0.1609], ["Si", 0.0, 0.8333, 0.1609], ["Si", 0.0, 0.3333, 0.1609], ["C", 1.0, 0.5, 0.1742], ["C", 0.1667, 0.8333, 0.1742], ["C", 0.0, 0.0, 0.1742], ["C", 0.1667, 0.3333, 0.1742], ["C", 0.3333, 0.6667, 0.1742], ["C", 0.3333, 0.1667, 0.1742], ["C", 0.5, 0.5, 0.1742], ["C", 0.6667, 0.8333, 0.1742], ["C", 0.5, 1.0, 0.1742], ["C", 0.6667, 0.3333, 0.1742], ["C", 0.8333, 0.6667, 0.1742], ["C", 0.8333, 0.1667, 0.1742], ["Si", 1.0, 0.5, 0.2145], ["Si", 0.1667, 0.8333, 0.2145], ["Si", 0.0, 0.0, 0.2145], ["Si", 0.1667, 0.3333, 0.2145], ["Si", 0.3333, 0.6667, 0.2145], ["Si", 0.3333, 0.1667, 0.2145], ["Si", 0.5, 0.5, 0.2145], ["Si", 0.6667, 0.8333, 0.2145], ["Si", 0.5, 1.0, 0.2145], ["Si", 0.6667, 0.3333, 0.2145], ["Si", 0.8333, 0.6667, 0.2145], ["Si", 0.8333, 0.1667, 0.2145], ["C", 0.1667, 0.6667, 0.228], ["C", 0.3333, 0.0, 0.228], ["C", 0.1667, 0.1667, 0.228], ["C", 0.3333, 0.5, 0.228], ["C", 0.5, 0.8333, 0.228], ["C", 0.5, 0.3333, 0.228], ["C", 0.6667, 0.6667, 0.228], ["C", 0.8333, 0.0, 0.228], ["C", 0.6667, 0.1667, 0.228], ["C", 0.8333, 0.5, 0.228], ["C", 0.0, 0.8333, 0.228], ["C", 0.0, 0.3333, 0.228], ["H", 0.1667, 0.6667, 0.2507], ["H", 0.3333, 0.0, 0.2507], ["H", 0.1667, 0.1667, 0.2507], ["H", 0.3333, 0.5, 0.2507], ["H", 0.5, 0.8333, 0.2507], ["H", 0.5, 0.3333, 0.2507], ["H", 0.6667, 0.6667, 0.2507], ["H", 0.8333, 0.0, 0.2507], ["H", 0.6667, 0.1667, 0.2507], ["H", 0.8333, 0.5, 0.2507], ["H", 0.0, 0.8333, 0.2507], ["H", 0.0, 0.3333, 0.2507], ["Ho", 0.4397, 0.8446, 0.8853], ["O", 0.9714, 0.4778, 0.6745], ["O", 0.9912, 0.3655, 0.7934], ["Ho", 0.1908, 0.4359, 0.8158], ["Ho", 0.2747, 0.317, 0.6499], ["Ho", 0.138, 0.6224, 0.6408], ["Ho", 0.2258, 0.7824, 0.8173], ["O", 0.1574, 0.8081, 0.6172], ["O", 0.4992, 0.0009, 0.9648], ["O", 0.4415, 0.8956, 0.8404], ["O", 0.2143, 0.3195, 0.9105], ["O", 0.693, 0.6589, 0.789], ["O", 0.0076, 0.6823, 0.7891], ["O", 0.858, 0.6798, 0.9088], ["O", 0.8845, 0.9829, 0.7369], ["O", 0.6698, 0.3216, 0.9636], ["Ho", 0.5187, 0.8592, 0.6473], ["Ho", 0.0161, 0.6933, 0.8786], ["O", 0.9973, 0.5137, 0.9653], ["O", 0.3355, 0.6572, 0.9649], ["O", 0.2868, 0.1436, 0.6831], ["Ho", 0.177, 0.6649, 0.9371], ["O", 0.8316, 0.6624, 0.9656], ["Ho", 0.9025, 0.1297, 0.7722], ["O", 0.9975, 0.5153, 0.9067], ["Ho", 0.859, 0.417, 0.826], ["Ho", 0.6585, 0.5149, 0.6445], ["O", 0.1718, 0.7868, 0.6738], ["Ho", 0.7902, 0.2906, 0.6484], ["O", 0.6692, 0.3423, 0.6184], ["Ho", 0.6407, 0.9613, 0.7184], ["O", 0.0862, 0.8639, 0.7252], ["O", 0.153, 0.5983, 0.7283], ["O", 0.9092, 0.1864, 0.9049], ["Ho", 0.4912, 0.2354, 0.7066], ["O", 0.8554, 0.59, 0.7353], ["Ho", 0.9247, 0.6772, 0.6934], ["O", 0.317, 0.1655, 0.6204], ["O", 0.3297, 0.0167, 0.8026], ["Ho", 0.2806, 0.8207, 0.7136], ["O", 0.105, 0.5562, 0.8455], ["O", 0.6675, 0.8537, 0.9642], ["Ho", 0.8624, 0.7669, 0.824], ["O", 0.6761, 0.8949, 0.9016], ["Ho", 0.5737, 0.7846, 0.7915], ["Ho", 0.8229, 0.068, 0.8627], ["Ho", 0.8755, 0.015, 0.6479], ["O", 0.9651, 0.4677, 0.6169], ["O", 0.0207, 0.9993, 0.6181], ["Ho", 0.8239, 0.4933, 0.9379], ["O", 0.8353, 0.6613, 0.6197], ["O", 0.3176, 0.169, 0.9633], ["O", 0.4946, 0.0033, 0.6205], ["O", 0.31, 0.4638, 0.6862], ["Ho", 0.349, 0.0225, 0.937], ["O", 0.3207, 0.3275, 0.8034], ["O", 0.3093, 0.6162, 0.9045], ["O", 0.9998, 0.985, 0.7915], ["O", 0.8351, 0.1578, 0.6187], ["Ho", 0.1886, 0.0889, 0.8177], ["O", 0.6605, 0.328, 0.7978], ["Ho", 0.0973, 0.3975, 0.8854], ["O", 0.3362, 0.6587, 0.8001], ["Ho", 0.0854, 0.3991, 0.7009], ["Ho", 0.7976, 0.7996, 0.9368], ["O", 0.4829, 0.0367, 0.7215], ["O", 0.1858, 0.8397, 0.9641], ["Ho", 0.5637, 0.0935, 0.8118], ["Ho", 0.0707, 0.0511, 0.7068], ["O", 0.75, 0.8843, 0.8325], ["O", 0.6472, 0.3428, 0.675], ["O", 0.3418, 0.6764, 0.6203], ["Ho", 0.1763, 0.9689, 0.6463], ["Ho", 0.6821, 0.0455, 0.9349], ["O", 0.4742, 0.4797, 0.6207], ["O", 0.6716, 0.0201, 0.7807], ["O", 0.9759, 0.9014, 0.6738], ["O", 0.09, 0.8731, 0.8425], ["O", 0.4603, 0.788, 0.6932], ["Ho", 0.0462, 0.1837, 0.9402], ["O", 0.8597, 0.1743, 0.9652], ["O", 0.839, 0.5836, 0.8473], ["O", 0.0473, 0.1993, 0.6755], ["Ho", 0.9762, 0.5024, 0.757], ["O", 0.1552, 0.3433, 0.6183], ["O", 0.5651, 0.7597, 0.7449], ["Ho", 0.538, 0.4234, 0.7814], ["O", 0.9468, 0.2877, 0.7372], ["O", 0.4891, 0.398, 0.7362], ["Ho", 0.9207, 0.7928, 0.7587], ["O", 0.7089, 0.0372, 0.673], ["O", 0.1798, 0.3603, 0.9664], ["Ho", 0.3603, 0.4969, 0.9377], ["O", 0.5199, 0.0472, 0.9079], ["O", 0.2311, 0.8339, 0.9041], ["O", 0.7445, 0.1968, 0.8426], ["O", 0.06, 0.2472, 0.8476], ["O", 0.5277, 0.5179, 0.9642], ["Ho", 0.5075, 0.5962, 0.7112], ["O", 0.6927, 0.6363, 0.6851], ["O", 0.6772, 0.8428, 0.6212], ["O", 0.9794, 0.978, 0.9624]]}, "definitions": "The barrier for holes is the channel's valence edge less the insulator's, and that for electrons is the insulator's conduction edge less the channel's. By our own rule, the glass's valence edge passes over one filled level for every 20 anions, which in oxides usually puts it 0.2 to 0.7 eV under the highest, and with nitrogen can put it further. Its conduction edge passes over up to as many empty levels that are spread over fewer than ten atoms.", "notes_on_the_results": {"caveats": ["Half or more of this design's stacks partly crystallised, so its mean barriers aren't those of a wholly amorphous insulator."]}, "run_times": ["r²SCAN and HSE06 on the channel's crystal in our DFT code (8 atoms): 8 s on 16 vCPUs (Intel Xeon).", "melt, quench and vibrations of the glass with PET-MAD, 6 runs (95 atoms): 888 to 1,069 s each on 4 vCPUs (Intel Xeon).", "r²SCAN relaxation of the glass in our DFT code, 6 runs (95 atoms): 86 to 418 s each on 16 vCPUs (AMD EPYC).", "levels of the glass in our DFT code, once with HSE06 and twice with dielectric-dependent PBE0, 6 runs (95 atoms): 182 to 625 s each on 16 vCPUs (AMD EPYC, Intel Xeon).", "melt and quench of the insulator on the channel with PET-MAD, 10 runs (270 atoms): 905 to 1,355 s each on 16 vCPUs (AMD EPYC, Intel Xeon).", "r²SCAN relaxation of the stack in our DFT code, 10 runs (366 atoms): 257 to 642 s each on 16 vCPUs (AMD EPYC, Intel Xeon)."]}